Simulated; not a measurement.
{"formula": "Ca4Mg4O(PO4)4F3", "space_group": "C2", "property": "phonon spectrum", "method": {"name": "harmonic phonons by finite displacements in r²SCAN", "program": "Our DFT code for the forces and phonopy 4.13 for the interpolation, with our own scripts for the force constants and sums", "known_error": "In our tests of r²SCAN, 11 of 136 crystals with a measured structure had an imaginary mode, and in 7 crystals whose lowest mode was at 20i to 73i cm⁻¹, VASP's lay within 9 cm⁻¹ of it."}, "notes": ["The force constants are from frozen waves at 6 distinct wavevectors, on a superlattice that is at least 12 Å across.", "The LO–TO splitting is from Born charges and ε∞ found by perturbation theory in our DFT code with PBEsol, on the crystal as relaxed in PBEsol, so the longitudinal modes and the highest frequency are less sure than the rest.", "The optical frequencies at Γ are without the shift of the longitudinal modes.", "The zone's boundary is listed only where a wave doubles the cell.", "The dispersion's lines are in the reciprocal axes of the conventional cell, and run from Γ up to the wave that doubles the primitive cell. A point with * is interpolated, which is least sure for the lowest branches, and can make a real mode imaginary. At ζ = 0 the longitudinal modes have their shift for that direction. Only the lowest and the highest modes are listed, and … stands for the rest.", "A negative frequency is an imaginary one.", "Wavevectors q are in the reciprocal axes of the conventional cell.", "The remaining notes are on the crystal's structure and ground state.", "Where the moments lie on non-metals, the gap in r²SCAN can be far narrower than a hybrid functional's.", "r²SCAN can choose the wrong magnetic order, or give one to a crystal that really has none."], "caution": "Some of these results are doubtful; see the notes after them.", "structure": {"cell": {"a": 12.967, "b": 8.759, "c": 6.495, "beta": 95.39}, "sites": [["Ca", "2a", 0, 0, 0], ["Ca", "2b", 0, 0.4961, 0.5], ["Ca", "4c", 0.2452, 0.3225, 0.2443], ["Mg", "4c", 0.1249, 0.1586, 0.6235], ["Mg", "4c", 0.1278, 0.6594, 0.1227], ["P", "2a", 0, 0.3388, 0], ["P", "2b", 0, 0.8383, 0.5], ["P", "4c", 0.2483, 0.4801, 0.7475], ["O", "2a", 0, 0.7456, 0], ["O", "4c", 0.0604, 0.4384, 0.1675], ["O", "4c", 0.0605, 0.9389, 0.6664], ["O", "4c", 0.0766, 0.7312, 0.4017], ["O", "4c", 0.0789, 0.2325, 0.9073], ["O", "4c", 0.1704, 0.0851, 0.3404], ["O", "4c", 0.1695, 0.5893, 0.8358], ["O", "4c", 0.1894, 0.3798, 0.5783], ["O", "4c", 0.1962, 0.8779, 0.0832], ["F", "2b", 0, 0.242, 0.5], ["F", "4c", 0.2489, 0.0756, 0.7506]], "relaxed_in": "r²SCAN", "starting_structure": "a calculated one from the Alexandria database"}, "values": {"has_imaginary_modes": true, "most_imaginary_frequency_cm-1": -41, "most_imaginary_at": "Γ", "highest_frequency_cm-1": 1105, "optical_frequencies_at_gamma_cm-1": [-41, 51, 74, 80, 132, 132, 138, 139, 145, 146, 150, 161, 169, 171, 173, 182, 183, 193, 202, 204, 211, 228, 232, 238, 246, 248, 256, 262, 263, 264, 266, 268, 273, 277, 279, 282, 282, 284, 289, 299, 301, 305, 313, 316, 317, 325, 354, 354, 370, 388, 414, 420, 425, 427, 442, 448, 463, 470, 475, 479, 521, 549, 569, 569, 572, 573, 576, 579, 581, 585, 597, 599, 604, 605, 634, 634, 698, 942, 944, 944, 948, 994, 996, 1002, 1005, 1013, 1018, 1021, 1033, 1038, 1062, 1068, 1076], "highest_longitudinal_frequency_at_gamma_cm-1": 1103, "frequencies_at_zone_boundary_cm-1": {"q = (1/2, 1/2, 1/2)": [-37, 39, 64, 81, 103, 114, 121, 132, 138, 144, 149, 157, 158, 163, 169, 174, 175, 182, 186, 189, 192, 198, 204, 217, 218, 224, 226, 227, 233, 236, 238, 246, 248, 254, 260, 269, 270, 275, 279, 281, 286, 292, 298, 302, 311, 312, 323, 336, 352, 354, 356, 400, 404, 415, 423, 427, 429, 440, 447, 462, 468, 472, 485, 529, 543, 548, 562, 572, 575, 577, 589, 594, 598, 600, 604, 609, 613, 634, 640, 698, 942, 942, 946, 946, 996, 998, 1005, 1013, 1020, 1025, 1034, 1035, 1041, 1048, 1093, 1105], "q = (1, 0, 0)": [-34, 52, 65, 68, 84, 86, 110, 111, 116, 132, 143, 148, 151, 156, 156, 161, 181, 185, 192, 198, 199, 210, 218, 220, 228, 231, 232, 232, 234, 256, 257, 258, 260, 261, 267, 268, 273, 273, 279, 282, 282, 293, 301, 304, 313, 328, 330, 336, 337, 342, 345, 377, 391, 404, 414, 422, 442, 443, 446, 463, 466, 481, 489, 526, 550, 561, 562, 569, 579, 584, 590, 592, 595, 596, 597, 600, 605, 640, 645, 701, 940, 944, 946, 946, 996, 999, 1001, 1013, 1014, 1017, 1025, 1038, 1050, 1076, 1083, 1097], "q = (1, 0, 1/2)": [-34, 50, 67, 72, 123, 125, 132, 133, 140, 145, 147, 147, 164, 164, 169, 171, 176, 178, 182, 188, 189, 196, 204, 212, 213, 216, 222, 222, 226, 234, 247, 250, 252, 254, 274, 276, 281, 282, 284, 286, 294, 297, 298, 302, 314, 315, 327, 331, 339, 344, 361, 373, 390, 414, 420, 423, 430, 440, 456, 461, 473, 474, 479, 492, 559, 560, 571, 573, 581, 584, 593, 594, 599, 601, 603, 607, 614, 614, 642, 698, 942, 942, 945, 945, 1001, 1002, 1005, 1013, 1013, 1017, 1027, 1032, 1071, 1077, 1078, 1083], "q = (1/2, 1/2, 0)": [-28, 53, 62, 76, 92, 95, 105, 113, 131, 133, 147, 150, 159, 166, 173, 174, 175, 183, 189, 195, 199, 201, 212, 214, 214, 221, 224, 227, 233, 236, 242, 245, 250, 256, 267, 267, 271, 273, 279, 282, 295, 298, 301, 303, 314, 316, 325, 326, 338, 342, 383, 391, 410, 411, 420, 429, 436, 444, 462, 464, 468, 475, 496, 504, 553, 555, 572, 574, 579, 580, 586, 588, 595, 597, 603, 604, 612, 618, 646, 700, 942, 943, 946, 946, 995, 999, 1004, 1007, 1021, 1022, 1029, 1033, 1056, 1059, 1090, 1100], "q = (0, 0, 1/2)": [-13, 55, 74, 82, 103, 105, 112, 118, 129, 130, 134, 140, 150, 155, 175, 181, 183, 187, 188, 195, 199, 203, 209, 209, 209, 217, 226, 229, 236, 242, 244, 250, 250, 251, 259, 263, 274, 277, 283, 285, 300, 302, 305, 308, 309, 310, 338, 339, 355, 363, 365, 375, 387, 410, 416, 423, 428, 446, 460, 461, 469, 471, 486, 502, 554, 557, 564, 566, 571, 574, 581, 584, 604, 604, 605, 608, 618, 619, 647, 700, 942, 942, 947, 947, 997, 999, 1002, 1007, 1022, 1030, 1042, 1043, 1058, 1059, 1082, 1085]}, "dispersion_cm-1": {"(ζ, 0, 0)": {"ζ = 0": [-29, 0, 0, 0, 63, 80, 114, 132, 133, 138, 139, 145, 146, 150, 166, 169, 173, "…", 1038, 1059, 1068, 1072, 1090], "ζ = 1/2*": [-22, 42, 51, 59, 66, 78, 112, 123, 126, 129, 137, 147, 152, 158, 164, "…", 1038, 1056, 1067, 1083, 1093], "ζ = 1": [-34, 52, 65, 68, 84, 86, 110, 111, 116, 132, 143, 148, 151, 156, 156, "…", 1038, 1050, 1076, 1083, 1097]}, "(0, ζ, 0)": {"ζ = 0": [-41, 0, 0, 0, 51, 74, 80, 132, 132, 138, 139, 145, 146, 150, 161, 169, 171, "…", 1034, 1062, 1067, 1076, 1103], "ζ = 1/6*": [-41, 21, 29, 54, 57, 75, 79, 130, 132, 137, 143, 147, 148, 152, 156, "…", 1033, 1060, 1068, 1076, 1103], "ζ = 1/2*": [-39, 45, 70, 74, 80, 87, 113, 117, 134, 143, 143, 152, 157, 168, 172, "…", 1032, 1048, 1075, 1078, 1104], "ζ = 1": [-34, 52, 65, 68, 84, 86, 110, 111, 116, 132, 143, 148, 151, 156, 156, "…", 1038, 1050, 1076, 1083, 1097]}, "(0, 0, ζ)": {"ζ = 0": [-34, 0, 0, 0, 60, 80, 85, 132, 132, 138, 140, 145, 146, 150, 163, 169, 172, "…", 1038, 1056, 1068, 1071, 1090], "ζ = 1/12*": [-35, 18, 20, 33, 60, 79, 86, 130, 132, 137, 141, 143, 147, 152, 164, "…", 1044, 1056, 1067, 1070, 1090], "ζ = 1/4*": [-28, 48, 54, 65, 78, 89, 96, 122, 134, 137, 139, 143, 145, 160, 162, "…", 1055, 1059, 1063, 1070, 1087], "ζ = 1/2": [-13, 55, 74, 82, 103, 105, 112, 118, 129, 130, 134, 140, 150, 155, 175, "…", 1043, 1058, 1059, 1082, 1085]}}, "density_of_states": {"bin_width_cm-1": 100, "percent_of_modes": [4, 17, 22, 11, 11, 11, 6, 0, 0, 6, 10, 0], "percent_imaginary": 1.0}, "mean_frequency_cm-1": null, "zero_point_energy_meV_per_atom": null, "vibrational_entropy_J_per_K_mol_atoms": null, "isochoric_heat_capacity_J_per_K_mol_atoms": null}, "ground_state": {"method": "r²SCAN", "program": "our DFT code", "energy_above_hull_meV_per_atom": 38, "magnetic_order": "ferromagnetic", "kind_of_order_is_decided_in_this_method": false}, "notes_on_the_results": {"notes": ["There are imaginary modes at 6 of the 6 wavevectors that were calculated. The lowest calculated mode is 41i cm⁻¹ at Γ. It has 82% of its kinetic energy on Ca and 12% on O. Ca moves furthest. So the crystal would distort at 0 K, unless zero-point motion prevents it. Heat can make such a structure stable, which harmonic phonons can't show.", "The sums over the modes don't count as values, since they need every mode to be real. With every imaginary mode, which is 1.0% of all, taken as a real one of the same size, the sums over the zone give a mean frequency of 443 cm⁻¹, a zero-point energy of 82.4 meV per atom, and at 298 K an entropy of 17.4 and a heat capacity of 17.3 J/(K·mol of atoms). The lowest gap in the spectrum runs from 530 to 543 cm⁻¹.", "The forces are those of its calculated ferromagnetic order at 0 K.", "The remaining notes are on the crystal's structure and ground state.", "The magnetic order is undecided, since the lowest states are too close to rank with confidence."]}, "run_times": {"this_property": ["Our DFT code, r²SCAN single point, 442 runs (spin-polarised): from 27 s (32 atoms, 64 k-points) to 3.0 min (64 atoms, 32 k-points) on 16 vCPUs, summing to 8.7 h.", "Our DFT code, PBEsol single point (32 atoms, 30 k-points, spin-polarised): 21 s on 4 vCPUs (AMD EPYC).", "Our DFT code, PBEsol single point (32 atoms, 105 k-points, spin-polarised): 27 s on 16 vCPUs (AMD EPYC).", "Our DFT code, PBEsol relaxation (32 atoms, 60 k-points, spin-polarised, 6 steps): 27 s on 16 vCPUs (AMD EPYC).", "Our DFT code, PBEsol single point with band energies, 2 runs (32 atoms, 105 k-points, spin-polarised): 37 s (bands at 17 k-points) and 66 s (bands at 103 k-points) on 16 vCPUs (AMD EPYC).", "Our DFT code, PBEsol DFPT permittivity and Born charges with their ground state (32 atoms, 60 k-points, further k-points of its own for the field's response, spin-polarised): 3.0 min on 16 vCPUs (Intel Xeon).", "phonopy, phonon spectrum and thermal properties from given force constants (32 atoms): 12 s on 4 vCPUs (AMD EPYC).", "phonopy, phonon density of states from given force constants (32 atoms): 5 s on 4 vCPUs (AMD EPYC).", "phonopy, phonon dispersion from given force constants (32 atoms): 2 s on 4 vCPUs (AMD EPYC).", "Together these used 141 vCPU-hours."]}}